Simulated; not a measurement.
{"material": "amorphous Ge₁₁Sb₁₀Te₇₉", "family": "selector and phase-change alloys", "design": {"base": "Te", "second": "Ge", "second_percent": 11, "third": "Sb", "third_percent": 10, "fourth": null, "fourth_percent": 0}, "nominal_atomic_percent": {"Ge": 11.0, "Sb": 10.0, "Te": 79.0}, "method": "One cell of this glass, which learned potentials quenched from the melt and DFT then relaxed. One cell's values scatter about the glass's. The melts were cooled under a load, which was chosen to bring six trial glasses near their measured densities. So fast a quench leaves more disorder than a real glass has, and the composition may really crystallise or unmix. VASP then calculated the cells in r²SCAN+rVV10 at one k-point, without spin. A cell counts as relaxed if no force is over 0.15 eV/Å. A learned potential proposes how the ions follow a strain or a field, and directions in which it slides are pinned. That can leave one cell's modulus a fifth too high. The moduli are Voigt's averages, an upper bound. Neighbours are counted within 0.4 Å of the sum of their covalent radii but not across four-membered rings, and their means are over the atoms. The mean bond length averages each kind of bond's median. The formation energy is from the elements' crystals and molecules, whose runs had their own cutoff and k-meshes, with no correction. The electrons' responses are plain r²SCAN's. The spectrum is of independent electrons on a finer mesh, with the empty bands raised by HSE06's shift. Tauc's line is fitted where α is 100,000 to 400,000 per cm. The index is at 1550 nm, from that spectrum alone. The index leaves out the defects' absorption, below the Tauc gap or under 0.25 eV in r²SCAN. A nearly gapless cell's index can be a fifth from the others'.", "check_against_measurements": {"summary": "Against measurements on chalcogenide films and glasses, this method's mean error, and its root-mean-square error in a change, were: density 3% low and 4% (32 cases, and 1 with no value); Young's modulus 14% low and 20% (32 cases); index 7% high and 11% (18 cases); dielectric constant κ 4% high and 24% (8 cases, and 2 with no value); Tauc gap 22% low and 29% (27 cases). Over amorphous materials of all sorts, they were 1% high and 2% for 50 bond lengths, and 1% high and 13% for 53 coordination numbers. Between like materials the Tauc gap did no better than predicting no change. There were too few cases to judge dielectric constant κ. No formation energy or thermal conductivity was compared.", "properties": {"density": {"bar": "met", "least_change_taken_as_resolved": "10%"}, "Young's modulus": {"bar": "missed, with an error in a change of 20%, against a bar of 13% and 44% for predicting no change", "least_change_taken_as_resolved": "22%"}, "refractive index": {"bar": "missed, with an error in a change of 11%, against a bar of 3.5% and 22% for predicting no change", "least_change_taken_as_resolved": "13%"}, "mean bond length": {"bar": "missed, with an error in a change of 2.7% among films, against a bar of 2% and 22% for predicting no change", "least_change_taken_as_resolved": "4%"}, "mean coordination number": {"bar": "missed, with an error in a change of 13% (15% among films), against a bar of 10% and 69% for predicting no change", "least_change_taken_as_resolved": "17%"}}, "failed": {"Tauc gap, between like materials": "an error in a change of 29%, against a bar of 9% and 24% for predicting no change"}}, "atoms_in_the_cell": {"Ge": 11, "Sb": 10, "Te": 79}, "density_g_per_cm3": 5.668, "youngs_modulus_gpa": 18.54, "mean_coordination": 2.58, "mean_bond_length_angstrom": 2.807, "formation_energy_ev_per_atom": 0.069, "refractive_index": 4.679, "tauc_gap_ev": 0.428, "bulk_modulus_gpa": 17.837, "shear_modulus_gpa": 6.987, "hse06_gap_between_levels_at_gamma_ev": 0.321, "failures": ["It gave no response to a field. Its gap in r²SCAN is under 0.25 eV, which is too narrow for a finite field."], "structure_from_the_learned_potential": {"cubic_cell_side_angstrom": 15.044, "positions_angstrom": {"Ge": [[14.776, 8.935, 12.587], [0.606, 0.374, 2.441], [13.636, 4.371, 1.827], [5.941, 13.311, 13.404], [10.206, 5.218, 2.57], [5.995, 6.354, 5.33], [0.802, 11.038, 5.333], [11.527, 10.919, 12.335], [14.096, 12.288, 2.657], [0.767, 1.302, 12.706], [4.844, 9.473, 3.609]], "Sb": [[10.173, 13.647, 10.322], [3.317, 11.414, 0.948], [3.525, 3.153, 6.594], [3.99, 8.705, 11.979], [12.435, 7.689, 0.123], [11.226, 13.104, 4.875], [7.331, 12.2, 4.007], [6.598, 11.802, 9.993], [6.37, 5.034, 8.9], [10.455, 3.273, 7.862]], "Te": [[13.39, 10.557, 14.14], [3.139, 1.426, 3.05], [7.834, 4.64, 5.994], [12.346, 5.251, 4.17], [4.651, 1.716, 13.43], [2.478, 14.771, 5.939], [5.081, 2.349, 8.748], [1.619, 8.882, 6.639], [7.984, 4.458, 13.891], [4.007, 5.986, 6.982], [1.702, 14.278, 8.549], [10.071, 1.739, 0.84], [8.705, 14.689, 3.987], [6.442, 6.65, 13.26], [5.31, 3.277, 0.573], [5.464, 2.442, 4.615], [0.909, 2.165, 8.683], [0.194, 6.279, 1.046], [8.227, 0.193, 7.194], [9.237, 11.127, 9.237], [0.589, 13.26, 0.748], [2.064, 7.655, 10.191], [9.676, 8.287, 14.447], [9.176, 7.559, 2.746], [12.507, 3.911, 9.586], [12.1, 2.561, 5.111], [8.115, 14.896, 1.012], [9.885, 4.995, 11.908], [0.354, 6.835, 5.234], [12.632, 7.375, 8.6], [6.422, 8.909, 5.616], [11.565, 12.5, 2.046], [5.889, 9.61, 1.158], [14.902, 9.836, 3.059], [14.415, 5.405, 7.4], [13.478, 1.124, 10.231], [11.845, 14.533, 14.024], [10.093, 6.114, 7.249], [5.285, 14.68, 5.98], [10.982, 14.999, 7.786], [2.825, 11.304, 12.761], [8.477, 3.34, 10.18], [13.262, 11.395, 6.568], [14.446, 14.191, 4.502], [11.905, 8.444, 2.9], [2.863, 4.674, 0.289], [3.284, 7.525, 2.908], [11.148, 1.205, 11.991], [7.823, 7.703, 8.895], [2.41, 2.503, 11.038], [4.776, 5.433, 11.4], [9.398, 11.08, 5.523], [10.169, 8.784, 11.759], [5.536, 5.938, 2.803], [1.727, 8.596, 14.212], [1.88, 3.876, 2.807], [14.817, 2.47, 5.63], [7.455, 14.834, 9.979], [7.079, 11.009, 12.899], [5.062, 13.604, 0.838], [13.34, 6.769, 12.181], [13.58, 1.729, 1.463], [8.278, 10.975, 1.614], [8.713, 3.172, 2.943], [11.474, 4.864, 0.278], [7.674, 0.242, 13.129], [0.234, 9.773, 10.152], [2.391, 0.627, 14.607], [5.275, 12.038, 7.208], [9.787, 12.627, 13.363], [12.022, 8.931, 6.397], [14.896, 14.118, 11.705], [2.802, 11.501, 8.381], [5.427, 9.109, 9.412], [14.244, 3.231, 13.516], [12.718, 11.914, 10.281], [3.512, 11.675, 3.878], [4.096, 13.588, 11.581], [0.527, 4.994, 11.769]]}}, "structure_relaxed_by_dft": {"cubic_cell_side_angstrom": 15.246, "positions_angstrom": {"Ge": [[14.824, 9.101, 12.806], [0.719, 0.419, 2.471], [13.712, 4.091, 1.86], [5.968, 13.343, 13.544], [10.47, 5.34, 2.839], [5.997, 6.418, 5.467], [0.73, 11.285, 5.367], [11.519, 11.008, 12.422], [14.36, 12.401, 2.581], [0.79, 1.525, 12.679], [4.844, 9.561, 3.599]], "Sb": [[10.196, 13.475, 9.981], [3.217, 11.644, 1.004], [3.564, 3.147, 6.76], [3.872, 8.739, 12.299], [12.683, 8.015, 0.388], [11.365, 13.257, 4.653], [7.468, 12.467, 4.079], [6.654, 11.757, 10.127], [6.375, 5.168, 9.071], [10.611, 3.832, 8.294]], "Te": [[13.364, 10.747, 14.303], [3.822, 1.327, 2.973], [7.91, 4.774, 6.074], [12.782, 5.112, 4.265], [4.717, 1.721, 13.452], [2.718, 15.068, 5.795], [5.336, 2.367, 8.801], [1.663, 9.281, 6.896], [8.06, 4.511, 14.205], [4.009, 5.998, 7.19], [1.952, 14.774, 8.47], [9.901, 2.156, 0.7], [8.985, 14.836, 3.842], [6.662, 6.745, 13.368], [5.375, 3.094, 0.512], [5.818, 2.335, 4.659], [1.08, 2.622, 8.521], [0.314, 5.845, 1.459], [8.454, 1.137, 7.717], [9.205, 10.803, 9.314], [0.658, 13.393, 0.675], [1.971, 7.645, 10.424], [9.951, 8.36, 14.851], [9.45, 7.667, 3.132], [12.569, 4.442, 10.159], [12.515, 2.653, 5.686], [8.365, 15.099, 0.891], [10.243, 4.754, 12.351], [0.327, 7.068, 5.748], [12.531, 7.458, 8.892], [6.379, 9.011, 5.654], [11.886, 12.674, 1.819], [5.925, 9.701, 1.174], [15.155, 9.953, 3.119], [14.784, 5.825, 8.008], [13.771, 0.242, 9.649], [11.845, 15.056, 13.586], [10.191, 6.519, 7.387], [5.511, 14.971, 6.199], [10.946, 15.047, 7.486], [2.751, 11.368, 12.924], [8.635, 3.535, 10.435], [13.468, 11.631, 6.693], [14.764, 14.197, 4.481], [12.084, 8.721, 3.12], [2.867, 4.475, 0.336], [3.226, 7.585, 3.085], [11.443, 0.926, 11.147], [7.689, 7.912, 9.063], [2.471, 2.813, 11.133], [4.889, 5.55, 11.616], [9.597, 11.219, 5.467], [10.148, 8.789, 12.13], [5.426, 5.909, 2.989], [1.615, 8.831, 14.401], [2.005, 3.571, 2.848], [15.219, 2.231, 5.656], [7.506, 14.658, 9.774], [7.285, 11.126, 13.051], [5.065, 13.753, 0.734], [13.481, 6.858, 12.636], [13.587, 1.505, 1.74], [8.256, 11.087, 1.705], [8.753, 3.413, 3.025], [11.66, 5.087, 0.481], [7.606, 0.17, 13.296], [0.116, 9.756, 10.308], [2.35, 0.585, 14.552], [5.241, 12.259, 7.354], [9.822, 12.981, 13.159], [12.254, 9.177, 6.626], [15.216, 14.481, 11.734], [2.725, 11.942, 8.445], [5.245, 9.196, 9.595], [14.221, 3.212, 13.442], [12.795, 11.821, 10.339], [3.568, 11.804, 3.93], [4.194, 13.593, 11.672], [0.571, 5.236, 12.18]]}}, "run_times": ["melt and quench on a learned NEP in LAMMPS, and an anneal on PET-MAD-S 1.6, 6 runs (100 atoms): 1,006 to 1,408 s each on 4 vCPUs (AMD EPYC).", "r²SCAN+rVV10 relaxation in VASP, 6 runs (100 atoms): 868 to 1,524 s each on 16 vCPUs (AMD EPYC, Intel Xeon).", "a step, with no result, 4 runs: 128 to 16,568 s each on 16 vCPUs (AMD EPYC, Intel Xeon).", "r²SCAN+rVV10 elastic constants in VASP, 6 runs (100 atoms): 943 to 2,086 s each on 16 vCPUs (AMD EPYC, Intel Xeon).", "HSE06 levels in VASP, 4 runs (100 atoms): 236 to 271 s each on 16 vCPUs (AMD EPYC, Intel Xeon).", "r²SCAN optical spectrum in VASP, 4 runs (100 atoms): 619 to 1,016 s each on 16 vCPUs (AMD EPYC)."]}